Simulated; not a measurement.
{"formula": "FePdGa2", "space_group": "P4/mmm", "property": "magnetic moments under pressure", "method": {"name": "r²SCAN, from cells of slightly less and more volume with the shape and atoms relaxed, at 0 K", "program": "dft", "known_error": "In our tests of r²SCAN on three strongly magnetic metals, the net moment's fall with pressure was within 12% of the measured one in two of them, but three times too small in YFe₂, and in 29 crystals whose d ln m/d ln V was 1 or more, another meta-GGA found no magnetic order in half, and typically differed by a factor of two in the rest."}, "notes": ["The remaining notes are on the crystal's structure and ground state.", "r²SCAN puts the magnetic metals Cr, Fe and Co too low in energy beside many of their compounds, so one that has been made can seem unstable, most of all where that element is among its competing phases.", "r²SCAN can give a metal moments that are too large, or that the real one lacks, and can choose the wrong order."], "structure": {"cell": {"a": 2.963, "c": 6.117}, "sites": [["Fe", "1a", 0, 0, 0], ["Pd", "1b", 0, 0, 0.5], ["Ga", "2h", 0.5, 0.5, 0.2276]], "relaxed_in": "r²SCAN", "starting_structure": "a calculated one from the Alexandria database"}, "values": {"log_moment_slope_with_log_volume": 2.14, "hydrostatic_bulk_modulus_GPa": 139}, "ground_state": {"method": "r²SCAN", "program": "dft", "energy_above_hull_meV_per_atom": 98, "magnetic_order": "antiferromagnetic"}, "notes_on_the_results": {"notes": ["With 2% less and more volume (steps of 0.02 in ln V), and the shape and atoms relaxed, in the same magnetic order, the pressure changes by +2.95 and −2.60 GPa, which is a bulk modulus of 139 GPa. Each 1% of volume changes a by 0.34% and c by 0.33%.", "The integral of the spin density's size, which is 0.58 μB per atom, changes by −4.28% when squeezed and by +4.27% when stretched, so d ln m/d ln V is 2.14."]}, "run_times": {"this_property": ["r²SCAN relaxation in a fixed cell, 5 runs (8 atoms, 810 k-points, spin-polarised): from 11 s to 16 s (both of those: 3 steps) on 16 vCPUs (Intel Xeon), summing to 70 s."]}}